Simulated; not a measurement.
{"material": "amorphous SiO₂/largely crystalline HfO₂ with an oxide layer of 50% Ga and 50% Y", "family": "dipole layers between amorphous silica and largely crystalline hafnia", "design": {"dopant": "Ga", "codopant": "Y", "share": 50}, "added_cations_1e14_per_cm2": {"Ga": 3.63, "Y": 3.63}, "method": "Learned potentials made this structure. NEP89 quenched the two films, and PET-MAD relaxed them, and then, with every mass set to 25 u, melted the middle of the stack at 5000 K, held it at 3200 K for 4.5 ps, cooled it to 1400 K in 9 ps and then to 100 K, and relaxed it. r²SCAN at 500 eV (PAW, Γ point, dipole correction) then relaxed it for up to 12 steps, towards 0.12 eV/Å. Atoms tagged 0 stayed where the potentials put them, and those tagged 2 moved as one body. The undoped stacks' and crystalline oxides' values were calculated beforehand in the DFT code, with the same PAW files. A threshold shift is the vacuum step of a blank, which is the same stack with a layer of HfO₂, less this stack's.", "check_against_measurements": "This method missed its check: for six elements, differences between mean shifts were 0.32 V off, where 0.25 was allowed and predicting no change gives 0.44. That supports a large change's direction, and not its size. The other quantities are unchecked. No measured shift was compared for Ga. Measured with Y alone, in other stacks: −0.14 V for 0.1 nm of its oxide, and −0.22 V for 0.7 nm (Zheng et al., IEEE Transactions on Electron Devices, 2022).", "limits": "There is no silicon channel, gate metal or fixed charge, and the layer was put at the interface by hand. The potentials have no explicit long-range electrostatics. PET-MAD's energies favour large dipoles more than r²SCAN's do, so it probably exaggerates differences between layers. The slab's free faces can set its gap. The melt's height is fixed by an assumed volume for each oxide, which the added thickness mostly repeats.", "note": "This is one small glass. Its step scatters from glass to glass by 0.6 to 1.2 V, depending on the layer, so only the mean of many is a prediction. A state's shares are as the DFT code divides it among the atoms, and another division would give other shares.", "zero_of_the_shifts": "The blank only adds HfO₂ to HfO₂, which should shift nothing, yet its vacuum step lies 0.26 ± 0.05 V from that of the stack with no layer, for an unknown cause. So the zero of these shifts is unsure by about that much, and those from the blank were mostly more negative than the measured ones. This layer's mean shift is negative from the blank and positive from the stack with no layer, so the calculation doesn't show which way it moves a threshold.", "threshold_shift_of_all_cells_V": {"mean": -0.249, "standard_error": 0.071, "cells": 126, "mean_from_the_stack_with_no_layer": 0.009}, "r2SCAN": {"vacuum_step_hafnia_less_silica_eV": 0.218, "slab_gap_eV": 3.603, "highest_filled_state_shares": {"Si": 0.0, "O": 0.95, "Hf": 0.04, "Y": 0.01, "Ga": 0.0}, "lowest_empty_state_shares": {"Si": 0.11, "O": 0.58, "Hf": 0.12, "Y": 0.03, "Ga": 0.15}, "threshold_shift_V": -1.623, "largest_force_left_eV_per_angstrom": 0.053, "dopants": {"Ga": {"effective_coordination_number": 4.16, "oxygen_bond_angstrom": 1.891, "share_of_its_oxygens_on_Si": 0.31, "share_of_its_oxygens_on_Hf": 0.62}, "Y": {"effective_coordination_number": 4.97, "oxygen_bond_angstrom": 2.243, "share_of_its_oxygens_on_Si": 0.53, "share_of_its_oxygens_on_Hf": 0.42}}, "Si_O_Si_bridges": 44, "oxygens_on_one_Si": 8, "O_O_bonds": 0}, "structure_from_the_learned_potentials": {"cell_angstrom": [10.5, 10.5, 29.0], "elements": "Si O Si O O Si Si O Si O O O O Si O Si O O O O Si O Si O O Si Si Si O O O O Si O O Si O O O Si O O O Si O Si O O O O O O O Si Si O O O O O O O Si Si Si O Si O O Si O O O Hf O O O Hf Hf O Hf O O O O O O O O O O Hf O O O Hf O O O Hf O O O O O Hf O O O Hf O Hf O Hf Hf O Hf O O O O O Hf Hf O Hf Hf O O O Hf O Hf Hf O O Hf O O O Hf O Hf Hf Y Y Y Ga O O O O Ga O O O Ga O O Ga O Y O O", "tags": "00001100011011111111101000011110101011010100110101001100111000000000110012211121221212212221111111212211222122122122121112221111221221122122211111111111111111111111", "positions_angstrom": [[4.75, 7.036, 8.798], [2.42, 5.132, 6.052], [0.911, 1.338, 6.317], [9.968, 1.146, 5.548], [9.802, 7.094, 12.377], [7.312, 5.646, 9.422], [4.015, 5.354, 6.43], [6.361, 6.863, 9.008], [9.177, 10.267, 5.981], [10.287, 8.36, 10.054], [2.744, 0.164, 14.129], [8.077, 5.046, 8.15], [2.739, 6.87, 17.284], [3.76, 1.527, 10.676], [6.254, 4.655, 10.135], [10.012, 8.601, 11.657], [2.524, 4.784, 10.6], [0.686, 9.323, 12.454], [4.358, 0.807, 9.346], [2.258, 8.43, 9.748], [1.342, 4.607, 9.531], [4.184, 5.686, 8.038], [3.066, 8.0, 11.085], [8.884, 2.545, 8.262], [4.571, 6.675, 5.641], [6.017, 2.934, 6.404], [1.333, 4.062, 6.645], [6.329, 1.519, 11.711], [2.493, 6.815, 12.14], [4.292, 3.064, 10.577], [3.775, 8.976, 12.079], [9.097, 10.41, 7.621], [0.559, 2.02, 10.954], [2.568, 8.235, 5.661], [2.155, 1.522, 10.858], [8.727, 3.839, 7.289], [8.146, 9.794, 14.642], [6.777, 1.259, 10.145], [7.56, 3.459, 6.2], [8.484, 6.099, 12.114], [10.188, 4.301, 6.652], [7.491, 0.995, 12.726], [1.618, 2.688, 5.811], [0.97, 7.788, 9.013], [0.891, 6.142, 9.164], [7.612, 9.862, 13.146], [4.386, 8.223, 7.737], [0.1, 2.066, 12.498], [6.209, 0.022, 7.656], [10.031, 1.021, 10.104], [0.701, 8.116, 7.479], [10.209, 9.089, 5.46], [0.363, 3.526, 10.276], [2.828, 5.2, 12.106], [6.171, 10.5, 6.026], [0.667, 1.459, 7.916], [8.446, 5.995, 10.501], [4.504, 5.074, 12.25], [4.293, 7.164, 10.345], [5.818, 1.536, 5.565], [7.659, 10.104, 5.451], [1.819, 3.884, 8.167], [4.148, 8.184, 6.115], [5.887, 1.155, 8.766], [1.2, 8.951, 6.175], [4.926, 4.071, 6.012], [9.696, 1.158, 8.507], [5.078, 9.391, 5.525], [6.384, 3.108, 12.157], [5.354, 4.037, 11.278], [1.77, 10.483, 6.186], [5.759, 2.565, 7.975], [2.004, 7.685, 19.952], [4.398, 2.415, 23.125], [0.398, 9.418, 21.537], [1.847, 4.258, 19.942], [10.368, 3.666, 14.963], [2.748, 9.523, 19.141], [7.064, 7.665, 22.022], [1.106, 9.364, 17.916], [4.401, 5.914, 23.124], [3.255, 0.666, 23.547], [7.161, 0.66, 19.867], [5.697, 7.663, 23.495], [10.1, 6.016, 16.011], [0.4, 5.917, 21.536], [5.649, 9.417, 21.538], [5.791, 6.425, 17.314], [0.446, 4.165, 23.491], [8.174, 2.415, 21.733], [8.177, 5.915, 21.732], [9.968, 4.292, 17.08], [6.892, 7.709, 19.94], [0.907, 2.855, 17.195], [0.639, 5.931, 18.402], [2.697, 5.994, 19.143], [9.054, 4.796, 12.882], [4.472, 4.913, 19.271], [8.505, 4.165, 23.544], [10.04, 10.49, 17.143], [5.646, 2.416, 21.538], [3.257, 7.666, 23.546], [1.8, 0.652, 19.938], [1.116, 7.906, 15.002], [0.395, 2.414, 21.534], [9.65, 2.414, 23.121], [3.254, 4.166, 23.549], [4.533, 8.211, 14.881], [5.696, 4.164, 23.494], [9.653, 9.414, 23.125], [4.447, 0.279, 19.356], [9.65, 5.914, 23.122], [0.448, 0.666, 23.494], [6.52, 5.923, 19.066], [1.813, 4.165, 22.021], [2.927, 9.416, 21.734], [8.044, 2.234, 18.656], [5.649, 5.914, 21.537], [8.49, 5.874, 18.706], [8.125, 0.756, 17.072], [9.416, 8.654, 16.961], [8.507, 0.667, 23.549], [4.4, 9.415, 23.123], [7.063, 0.665, 22.023], [4.364, 8.124, 19.042], [1.113, 2.431, 19.194], [4.528, 7.904, 16.943], [8.281, 3.374, 16.993], [2.924, 2.416, 21.736], [2.928, 5.914, 21.735], [4.859, 2.945, 19.583], [5.697, 0.667, 23.496], [1.813, 0.664, 22.019], [0.569, 7.554, 16.976], [0.363, 0.418, 15.314], [8.175, 9.416, 21.741], [1.815, 7.665, 22.02], [3.488, 2.365, 15.831], [8.506, 7.662, 23.548], [0.448, 7.666, 23.493], [7.063, 4.165, 22.02], [6.877, 3.905, 19.811], [4.298, 1.218, 17.128], [6.018, 9.517, 19.411], [5.178, 7.395, 12.972], [1.673, 2.235, 14.919], [0.366, 5.835, 14.056], [4.446, 10.014, 14.196], [3.218, 2.402, 18.555], [8.545, 9.264, 11.96], [5.87, 2.227, 18.035], [7.105, 6.589, 12.717], [1.244, 9.584, 14.225], [6.197, 9.211, 17.388], [2.059, 4.524, 13.317], [4.775, 1.03, 11.919], [7.038, 10.195, 16.083], [9.798, 3.676, 19.225], [5.492, 0.499, 15.404], [9.914, 5.485, 19.793], [3.485, 9.834, 17.151], [8.961, 2.805, 13.659], [6.074, 9.393, 13.061], [9.895, 1.231, 18.768]]}, "structure_after_r2SCAN": {"cell_angstrom": [10.5, 10.5, 29.0], "elements": "Si O Si O O Si Si O Si O O O O Si O Si O O O O Si O Si O O Si Si Si O O O O Si O O Si O O O Si O O O Si O Si O O O O O O O Si Si O O O O O O O Si Si Si O Si O O Si O O O Hf O O O Hf Hf O Hf O O O O O O O O O O Hf O O O Hf O O O Hf O O O O O Hf O O O Hf O Hf O Hf Hf O Hf O O O O O Hf Hf O Hf Hf O O O Hf O Hf Hf O O Hf O O O Hf O Hf Hf Y Y Y Ga O O O O Ga O O O Ga O O Ga O Y O O", "tags": "00001100011011111111101000011110101011010100110101001100111000000000110012211121221212212221111111212211222122122122121112221111221221122122211111111111111111111111", "positions_angstrom": [[4.75, 7.036, 8.798], [2.42, 5.132, 6.052], [0.911, 1.338, 6.317], [9.968, 1.146, 5.548], [9.872, 7.138, 12.25], [7.334, 5.654, 9.412], [4.015, 5.354, 6.43], [6.361, 6.863, 9.008], [9.177, 10.267, 5.981], [10.254, 8.368, 9.904], [2.835, 0.247, 13.885], [8.077, 5.046, 8.15], [3.006, 6.818, 16.821], [3.782, 1.528, 10.693], [6.306, 4.609, 10.067], [10.099, 8.613, 11.499], [2.67, 4.871, 10.446], [0.882, 9.271, 12.173], [4.371, 0.803, 9.359], [2.256, 8.451, 9.708], [1.385, 4.628, 9.526], [4.184, 5.686, 8.038], [3.024, 8.072, 11.074], [8.884, 2.545, 8.262], [4.571, 6.675, 5.641], [6.017, 2.934, 6.404], [1.333, 4.062, 6.645], [6.409, 1.524, 11.709], [2.533, 6.818, 12.08], [4.326, 3.058, 10.589], [3.771, 9.092, 11.984], [9.097, 10.41, 7.621], [0.574, 2.044, 10.992], [2.568, 8.235, 5.661], [2.182, 1.539, 10.866], [8.727, 3.839, 7.289], [8.267, 9.5, 14.276], [6.796, 1.267, 10.123], [7.56, 3.459, 6.2], [8.599, 6.07, 12.061], [10.188, 4.301, 6.652], [7.623, 1.023, 12.661], [1.618, 2.688, 5.811], [0.97, 7.788, 9.013], [0.892, 6.144, 9.16], [7.738, 9.853, 12.827], [4.386, 8.223, 7.737], [0.138, 2.072, 12.525], [6.209, 0.022, 7.656], [10.056, 1.068, 10.097], [0.701, 8.116, 7.479], [10.209, 9.089, 5.46], [0.446, 3.57, 10.326], [2.975, 5.22, 11.967], [6.171, 10.5, 6.026], [0.667, 1.459, 7.916], [8.493, 6.004, 10.447], [4.631, 5.143, 12.124], [4.301, 7.255, 10.333], [5.818, 1.536, 5.565], [7.659, 10.104, 5.451], [1.819, 3.884, 8.167], [4.148, 8.184, 6.115], [5.887, 1.155, 8.766], [1.2, 8.951, 6.175], [4.926, 4.071, 6.012], [9.696, 1.158, 8.507], [5.078, 9.391, 5.525], [6.435, 3.11, 12.137], [5.433, 4.016, 11.237], [1.77, 10.483, 6.186], [5.759, 2.565, 7.975], [2.29, 7.666, 19.415], [4.736, 2.378, 22.586], [0.736, 9.382, 20.998], [2.161, 4.202, 19.423], [10.681, 3.84, 14.692], [3.045, 9.529, 18.647], [7.402, 7.628, 21.484], [1.386, 9.419, 17.425], [4.739, 5.877, 22.585], [3.593, 0.629, 23.008], [7.46, 0.646, 19.311], [6.035, 7.627, 22.956], [10.254, 6.114, 15.676], [0.738, 5.88, 20.998], [5.986, 9.381, 21.0], [6.042, 6.383, 16.81], [0.783, 4.128, 22.953], [8.512, 2.378, 21.195], [8.514, 5.878, 21.193], [10.204, 4.375, 16.698], [7.215, 7.66, 19.397], [1.168, 2.899, 16.774], [0.899, 5.907, 17.995], [2.993, 5.948, 18.66], [9.178, 4.777, 12.798], [4.767, 4.854, 18.762], [8.842, 4.128, 23.006], [10.218, 10.452, 16.771], [5.984, 2.379, 20.999], [3.594, 7.629, 23.007], [2.082, 0.635, 19.417], [1.299, 7.967, 14.703], [0.733, 2.377, 20.995], [9.988, 2.377, 22.582], [3.592, 4.129, 23.011], [4.728, 8.277, 14.47], [6.034, 4.127, 22.955], [9.99, 9.377, 22.586], [4.758, 0.273, 18.9], [9.987, 5.877, 22.583], [0.786, 0.629, 22.955], [6.77, 5.882, 18.548], [2.151, 4.128, 21.482], [3.264, 9.379, 21.196], [8.259, 2.219, 18.132], [5.986, 5.878, 20.998], [8.757, 5.772, 18.144], [8.317, 0.765, 16.528], [9.6, 8.619, 16.728], [8.844, 0.63, 23.01], [4.738, 9.379, 22.585], [7.401, 0.628, 21.484], [4.653, 8.098, 18.569], [1.376, 2.408, 18.715], [4.769, 7.871, 16.481], [8.595, 3.308, 16.307], [3.261, 2.379, 21.197], [3.265, 5.877, 21.196], [5.119, 2.862, 19.072], [6.034, 0.63, 22.957], [2.151, 0.628, 21.481], [0.784, 7.581, 16.663], [0.432, 0.481, 14.955], [8.513, 9.379, 21.202], [2.153, 7.628, 21.482], [3.769, 2.435, 15.3], [8.844, 7.626, 23.01], [0.785, 7.63, 22.954], [7.4, 4.128, 21.482], [7.166, 3.839, 19.255], [4.544, 1.24, 16.559], [6.306, 9.48, 18.908], [5.37, 7.42, 12.647], [1.857, 2.325, 14.553], [0.584, 5.89, 13.778], [4.52, 10.061, 13.678], [3.493, 2.351, 18.033], [8.703, 9.381, 11.639], [6.125, 2.215, 17.48], [7.237, 6.56, 12.679], [1.37, 9.651, 13.958], [6.435, 9.153, 16.91], [2.236, 4.446, 13.117], [4.828, 1.056, 11.938], [7.212, 10.144, 15.624], [10.033, 3.659, 18.767], [5.699, 0.465, 14.877], [10.133, 5.468, 19.348], [3.766, 9.832, 16.696], [9.021, 2.87, 13.916], [6.232, 9.411, 12.509], [10.104, 1.238, 18.31]]}, "run_times": ["melt and quench of 2 cells with the learned potential PET-MAD, 64 runs (164 atoms): 1,965 to 5,488 s each on 4 vCPUs (AMD EPYC, Intel Xeon).", "r²SCAN relaxation, 127 runs (164 atoms): 103 to 983 s each on 16 vCPUs (AMD EPYC, Intel Xeon).", "HSE06 single point, 4 runs (164 atoms): 441 to 606 s each on 16 vCPUs (AMD EPYC)."]}